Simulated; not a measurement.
{"formula": "Lu2O3", "space_group": "R-3c", "property": "electronic permittivity and Born charges", "method": {"name": "HSE06 perturbation theory, with the ions held, on the structure from r²SCAN", "program": "dft", "known_error": "In our tests of HSE06 on 19 crystals without moments, the electronic permittivity was typically 2% from the measured one, and at worst 35% too low."}, "notes": ["The indices and the reflectance, at normal incidence, hold well below the gap and above the vibrations, and the polarisability is by Clausius and Mossotti's relation. A single permittivity is a mean over directions, and the single index and the reflectance follow from the mean electronic permittivity. The principal indices are listed lowest first, and the birefringence is their spread.", "Tensors have x along a and y in the plane of a and b, and a Born tensor is that of the atom at its site's listed position, with a row for each direction of the field.", "The structure's stability wasn't tested in HSE06.", "The remaining notes are on the crystal's structure and ground state.", "The gap in r²SCAN is typically 20 to 30% too narrow, by our tests."], "caution": "The crystal's structure or ground state is in some doubt; see the notes after the results.", "structure": {"cell": {"a": 5.631, "c": 14.852}, "sites": [["Lu", "12c", 0, 0, 0.1426], ["O", "18e", 0.2946, 0, 0.25]], "relaxed_in": "r²SCAN", "starting_structure": "a calculated one from the Alexandria database"}, "values": {"electronic_permittivity": 3.73, "refractive_index": 1.93, "principal_refractive_indices": [1.899, 1.947, 1.947], "birefringence": 0.048, "reflectance_below_the_gap": 0.101, "electronic_polarisability_Å3_per_formula_unit": 7.73, "electronic_permittivity_tensor": [[3.79, 0, 0], [0, 3.79, 0], [0, 0, 3.61]], "born_charges_e": [{"site": "Lu", "mean": 3.68, "tensor": [[3.79, 0.06, 0], [-0.06, 3.79, 0], [0, 0, 3.46]]}, {"site": "O", "mean": -2.45, "tensor": [[-2.68, 0, 0], [0, -2.37, 0.55], [0, 0.63, -2.31]]}]}, "measured": ["Measured on Lu2O3 (Ia-3): electronic permittivity 4.", "Measured on Lu2O3 (C, Ia-3): refractive index 1.927 (at 589 nm)."], "ground_state": {"method": "r²SCAN", "program": "dft", "energy_above_hull_meV_per_atom": 44, "magnetic_order": "none"}, "notes_on_the_results": {"notes": ["The remaining notes are on the crystal's structure and ground state.", "The crystal lies 44 meV per atom above another structure of this formula, a measured one (COD 1537844) in space group Ia-3."]}, "run_times": {"this_property": ["HSE06 single point (10 atoms, 25 k-points): 9 s on 16 vCPUs (Intel Xeon).", "HSE06 DFPT permittivity and Born charges with their ground state (10 atoms, 25 k-points, further k-points of its own for the field's response): 34 s on 16 vCPUs (Intel Xeon).", "Together these used 11 vCPU-minutes."]}}